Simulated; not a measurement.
{"subject": "Segregation of Ti in place of Al to the Σ9 (221)[1-10] symmetric tilt boundary of NiAl (CsCl type)", "series": ["Guests in place of Al at the Σ9 (221)[1-10] symmetric tilt boundary of NiAl (CsCl type), in which the guest changes", "Ti in place of Al at the grain boundaries of NiAl (CsCl type), in which the boundary changes"], "method": "Plane-wave PAW r²SCAN, at a cutoff of 480 eV, with no spin–orbit coupling, zero-point energy or entropy. The periodic cell has 168 sites and one guest for every 0.74 nm² of the boundary, 8.6 Å from its images. Its size is fixed, and its second boundary, whose atoms are held, is 13.9 Å away. The learned potential PET-MAD proposed forms at the boundary from 54 starts. r²SCAN relaxed 6 of those forms, mostly the likeliest to be lowest. The perfect crystal, in a cell of 128 sites, was searched likewise. Throughout, the perfect crystal included, the guest replaces one Al atom. It may prefer another sort of site, which isn't compared here. A guest beside a vacancy wasn't tried, and a large one may lie lower there. Relaxations ran to 0.015 eV/Å, looser than the program's default, on 5 k-points with a Gaussian smearing of 0.25 eV. Each energy is a single point on 30 k-points, at a smearing of 0.15 eV, with a search for lower electronic states, extrapolated to no smearing. In those the program solves a few k-points and interpolates to the rest, which isn't its default, and the search's trials take a coarser mesh. The other cells' meshes are about as dense. The other methods are such single points on r²SCAN's lowest structures, scaled to their own volume of NiAl: PBEsol (360 eV, lengths × 0.9993) and RPBE (360 eV, lengths × 1.0186). Neighbours are an element's atoms up to 1.25 times as far as its nearest. A segregation energy is a form's energy less that of the guest's lowest form in the perfect crystal, so a negative one means that the boundary binds it. Whether the guest would dissolve or precipitate isn't tested.", "known_errors": "In our tests on 6 cases in conducting compounds, twice the area moved the lowest segregation energy by 0.03 eV on average (3% of the mean size, and at most 0.05 eV), and the change in the work of separation by 0.02 eV on average (2% of the mean size, and at most 0.03 eV). Harder searches on other potentials found a form over 0.05 eV lower, in the bulk or at the boundary, in 1 of 20 random cases, and on the faces in 1 of 20. The wider cells were of NiAl, RuAl and TiN, the searches were in those, ZrN and TaN, and neither had a silicide or an antisite.", "lab_check": "Too few measurements could be compared to pass or fail our segregation energies in conducting compounds. Against the only one, a loosely measured free energy in NiAl, r²SCAN bound the guest too strongly, by 438% of the measured size.", "clean_boundary": {"method": "r²SCAN", "crystal": "CsCl type", "sigma": 9, "disorientation_deg": 38.94, "energy_J_m2": 1.198, "excess_volume_A": 0.5, "roomiest_hole_radius_A": 2.11, "roomiest_hole_radius_in_the_bulk_A": 1.6, "repeat_in_coincidence_cells": 1, "found_by": "A search of 5,180 trials on interatomic potentials, ranked by the learned PET-MAD, varied the grains' slide, the boundary's number of atoms and its repeat, at the crystal's composition. r²SCAN relaxed the lowest candidates, and this is the lowest of those that ended soundly, or the simplest that ties with it. Another form lies within 3% of its energy."}, "in_the_perfect_crystal": [{"form": "in place of Al", "r²SCAN": {"site_without_the_guest": {"neighbours": "8 Ni at a mean 2.48 Å and 6 Al at a mean 2.86 Å", "Voronoi_volume_A3": 11.7}, "guest_to_neighbours_A": {"Ni": [2.49, 2.49, 2.49, 2.49, 2.49, 2.49, 2.49, 2.49], "Al": [2.88, 2.88, 2.88, 2.88, 2.88, 2.88]}, "guest_Voronoi_volume_A3": 11.9, "largest_move_of_the_host_A": 0.02, "guest_Bader_charge_e": 1.41}}], "at_the_boundary": [{"form": "in place of Al, 2.2 Å from the plane", "such_places_per_nm2": 4.06, "r²SCAN": {"site_without_the_guest": {"neighbours": "7 Ni at a mean 2.50 Å and 6 Al at a mean 2.87 Å", "Voronoi_volume_A3": 12.9}, "guest_to_neighbours_A": {"Ni": [2.45, 2.45, 2.49, 2.49, 2.54, 2.64, 2.86], "Al": [2.7, 2.86, 2.87, 2.87, 2.97, 2.97, 3.28]}, "guest_Voronoi_volume_A3": 13.3, "largest_move_of_the_host_A": 0.09, "guest_Bader_charge_e": 1.36, "segregation_energy_eV": -0.53}}, {"form": "in place of Al, 2.7 Å from the plane", "such_places_per_nm2": 4.06, "r²SCAN": {"site_without_the_guest": {"neighbours": "9 Ni at a mean 2.59 Å and 7 Al at a mean 3.17 Å", "Voronoi_volume_A3": 13.5}, "guest_to_neighbours_A": {"Ni": [2.51, 2.51, 2.54, 2.54, 2.58, 2.59, 2.72, 2.73, 2.74], "Al": [2.87, 2.89, 3.06, 3.15, 3.15, 3.47, 3.48]}, "guest_Voronoi_volume_A3": 13.7, "largest_move_of_the_host_A": 0.06, "guest_Bader_charge_e": 1.46, "segregation_energy_eV": -0.36}}, {"form": "in place of Al, 0.3 Å from the plane", "such_places_per_nm2": 4.06, "r²SCAN": {"site_without_the_guest": {"neighbours": "6 Ni at a mean 2.53 Å and 7 Al at a mean 2.92 Å", "Voronoi_volume_A3": 14.2}, "guest_to_neighbours_A": {"Ni": [2.46, 2.48, 2.5, 2.5, 2.55, 2.65], "Al": [2.86, 2.86, 2.93, 2.93, 3.02, 3.03, 3.03]}, "guest_Voronoi_volume_A3": 14.4, "largest_move_of_the_host_A": 0.08, "guest_Bader_charge_e": 1.4, "segregation_energy_eV": -0.24}}, {"form": "in place of Al, 3.0 Å from the plane (the tightest site)", "such_places_per_nm2": 4.06, "r²SCAN": {"site_without_the_guest": {"neighbours": "9 Ni at a mean 2.57 Å and 5 Al at a mean 2.89 Å", "Voronoi_volume_A3": 12.6}, "guest_to_neighbours_A": {"Ni": [2.51, 2.52, 2.52, 2.52, 2.57, 2.57, 2.65, 2.65, 2.66], "Al": [2.79, 2.87, 2.91, 2.98, 2.98]}, "guest_Voronoi_volume_A3": 12.8, "largest_move_of_the_host_A": 0.04, "guest_Bader_charge_e": 1.43, "segregation_energy_eV": -0.19}}, {"form": "in place of Al, 0.2 Å from the plane", "such_places_per_nm2": 4.06, "r²SCAN": {"site_without_the_guest": {"neighbours": "6 Ni at a mean 2.44 Å and 6 Al at a mean 2.83 Å", "Voronoi_volume_A3": 12.9}, "guest_to_neighbours_A": {"Ni": [2.34, 2.37, 2.37, 2.48, 2.66, 2.66], "Al": [2.74, 2.75, 2.83, 2.83, 3.0, 3.0, 3.33]}, "guest_Voronoi_volume_A3": 13.2, "largest_move_of_the_host_A": 0.11, "guest_Bader_charge_e": 1.32, "segregation_energy_eV": -0.09}}, {"form": "in place of Al, 0.3 Å from the plane (the roomiest site)", "such_places_per_nm2": 4.06, "r²SCAN": {"site_without_the_guest": {"neighbours": "6 Ni at a mean 2.53 Å and 7 Al at a mean 2.96 Å", "Voronoi_volume_A3": 14.5}, "guest_to_neighbours_A": {"Ni": [2.39, 2.42, 2.47, 2.49, 2.71, 2.71], "Al": [2.75, 2.92, 2.92, 3.0, 3.0, 3.13, 3.13]}, "guest_Voronoi_volume_A3": 14.6, "largest_move_of_the_host_A": 0.08, "guest_Bader_charge_e": 1.38, "segregation_energy_eV": -0.08}}], "lowest_form": {"segregation_energy_eV": {"r²SCAN": -0.53, "PBEsol": -0.46, "RPBE": -0.45}, "agreement": "The methods agree on the sign. In r²SCAN, PBEsol and RPBE the boundary binds the guest. They span 0.08 eV, or 15% of the largest."}, "cohesion": {"method": "The cell is parted at a weak cut, though not the weakest, by 13 Å of vacuum, with a dipole correction, and relaxed. The change in the work of separation is the guest's energy on the faces less that in its lowest form at the boundary (Rice and Wang's measure), so a positive one strengthens it and a negative one embrittles it. This is ideal brittle parting, with no plasticity, and it matters only as far as the guest gathers there. r²SCAN relaxed 5 of the potential's forms on the faces.", "lab_check": "Too few measurements could be compared to pass or fail our changes to cohesion in conducting compounds. r²SCAN had the right sign for 0 of 2 guests that mechanical tests find to strengthen NiAl's boundaries, or for 2 of 2 with the guest left where the cut finds it. No other compound was checked.", "with_the_guest_in_its_lowest_form_on_or_just_under_either_face": {"form": "in place of Al, 1.4 Å beneath the outermost plane of a face that ends in Ni", "r²SCAN": {"site_without_the_guest": {"neighbours": "6 Ni at a mean 2.48 Å and 6 Al at a mean 2.95 Å", "Voronoi_volume_A3": 14.8}, "guest_to_neighbours_A": {"Ni": [2.31, 2.43, 2.43, 2.54, 2.54, 2.59], "Al": [2.93, 2.93, 2.97, 2.97, 3.06, 3.06]}, "guest_Voronoi_volume_A3": 15.0, "largest_move_of_the_host_A": 0.14, "guest_Bader_charge_e": 1.4, "change_in_work_function_eV": 0.07, "segregation_energy_eV": -0.33}, "change_in_work_of_separation_eV_per_guest": {"r²SCAN": 0.2, "PBEsol": 0.2, "RPBE": 0.19}, "at_this_coverage": {"r²SCAN": {"J_m2": 0.04, "percent_of_the_clean_work": 1.1}}, "agreement": "The methods agree on the sign. In r²SCAN, PBEsol and RPBE it raises the work of this parting, which may not be the easiest. They span 0.01 eV, or 5% of the largest."}, "with_the_guest_left_where_that_cut_finds_it": "That cut misses the guest, which stays 3.2 Å under a face."}, "structure": {"about": "The lowest form at the boundary, relaxed in r²SCAN, in Å, from the guest outwards. The boundary is normal to z.", "cell": [[6.075, 6.075, 0.0], [-6.075, 6.075, 0.0], [0.0, 0.0, 27.729]], "atoms": "Ti 0.00 0.00 0.00; Ni 2.06 -1.23 0.48; Ni -2.06 -1.23 0.48; Ni -2.06 1.20 -0.71; Ni 2.06 1.20 -0.71; Ni 0.00 0.61 -2.47; Ni 0.00 -2.07 -1.64; Al 0.00 -1.20 2.41; Ni 0.00 -2.78 0.65; Al 0.00 2.69 -0.98; Al 2.07 0.85 1.80; Al -2.07 0.85 1.80; Al 2.02 -0.78 -2.04; Al -2.02 -0.78 -2.04; Al 0.00 2.76 1.77; Ni 0.00 1.00 3.28; Ni 2.01 3.23 0.65; Ni -2.02 3.23 0.64; Al 2.00 -3.39 -0.94; Al -2.00 -3.39 -0.94; Al 4.07 -0.11 -0.18; Al -4.07 -0.11 -0.18; Al 2.02 1.94 -3.02; Al -2.02 1.94 -3.02; Al 0.00 -1.42 -3.97; Al 2.02 -3.27 1.80; Al -2.02 -3.27 1.80; Ni 2.03 3.94 -1.67; Ni -2.03 3.94 -1.67; Ni 2.03 2.69 3.39; Ni -2.03 2.69 3.39; Ni 0.00 3.30 -3.47; Ni -4.06 0.64 -2.52; Ni 4.06 0.64 -2.52; Ni 0.00 -3.41 3.42; Al 4.09 -1.17 2.35; Al -4.09 -1.17 2.35; Ni 0.00 4.85 0.49; Ni -2.03 -0.09 -4.43; Ni 2.03 -0.09 -4.43; Ni -2.03 -2.78 -3.46; Ni 2.03 -2.78 -3.46; Ni 0.00 -4.87 -0.71; Ni 0.00 -1.08 4.81; Al 0.00 1.26 -4.89; Al 0.00 -4.11 -3.02; Al -2.03 0.39 4.79; Al 2.03 0.39 4.79; Ni 4.05 1.02 3.32; Ni -4.05 1.02 3.32; Al 2.02 -2.45 4.33; Al -2.02 -2.45 4.33; Al 0.00 -5.20 1.77; Al 0.00 3.62 4.31; Al 0.00 5.29 -2.04; Al -4.05 -1.42 -3.98; Al 4.05 -1.42 -3.98; Ni 0.00 1.54 5.67; Ni -2.02 2.62 -5.40; Ni 2.02 2.62 -5.40; Ni -4.05 -1.07 4.78; Ni 4.05 -1.07 4.78; Ni 0.00 -3.45 -5.40; Ni 0.00 -0.76 -6.38; Al -4.05 1.27 -4.90; Al 4.05 1.27 -4.90; Al -2.03 -2.12 -5.86; Al 2.03 -2.12 -5.87; Al 0.00 -3.13 6.06; Al -2.02 2.95 6.05; Al 2.02 2.95 6.05; Al 0.00 3.96 -5.86; Ni -2.02 -1.68 6.58; Ni 2.02 -1.68 6.58; Al 0.00 -0.38 7.09; Al -2.02 0.60 -6.78; Al 2.03 0.60 -6.78; Ni -4.05 1.54 5.70; Ni 4.05 1.54 5.70; Al 0.00 -5.69 4.80; Ni 0.00 6.00 -4.41; Ni 0.00 1.89 -7.28; Ni -4.05 -0.75 -6.38; Ni 4.05 -0.75 -6.38; Ni -2.02 0.97 7.48; Ni 2.03 0.97 7.48; Ni 0.00 4.39 6.57; Al -4.05 -0.39 7.08; Al 4.05 -0.39 7.08; Al 0.00 -2.74 -7.81; Al 0.00 2.33 7.99; Ni -2.02 -1.34 -8.16; Ni 2.03 -1.34 -8.16; Ni -4.05 1.89 -7.28; Ni 4.05 1.89 -7.29; Al 0.00 -5.47 -6.78; Al -2.02 3.33 -7.81; Al 2.03 3.33 -7.81; Ni 0.00 -2.41 8.47; Al -2.02 -3.75 8.00; Al 2.03 -3.75 8.00; Ni 0.00 -5.11 7.49; Al 0.00 -0.20 -9.08; Al -2.02 -1.05 8.96; Al 2.03 -1.05 8.96; Ni -2.02 1.27 -9.08; Ni 2.02 1.27 -9.08; Ni 0.00 4.74 -8.15; Ni -2.02 3.67 8.45; Ni 2.03 3.67 8.45; Ni 0.00 0.31 9.45; Al 0.00 2.66 -9.53; Al -4.05 -0.20 -9.08; Al 4.05 -0.20 -9.08; Al -2.03 1.64 9.88; Al 2.03 1.64 9.88; Al 0.00 5.02 8.96; Ni 0.00 -4.81 -9.08; Ni -4.05 0.30 9.44; Ni 4.05 0.30 9.44; Al -2.02 -3.42 -9.54; Al 2.03 -3.42 -9.54; Ni -2.02 -0.83 -10.54; Ni 2.03 -0.83 -10.54; Ni 0.00 -2.50 -10.48; Ni 0.00 2.99 10.40; Al 0.00 -4.44 9.89; Al 0.00 -1.73 10.84; Ni 2.02 -3.08 10.41; Ni -2.02 -3.08 10.41; Ni -2.02 3.58 -10.48; Ni 2.03 3.58 -10.48; Ni -2.03 -0.41 11.35; Ni 2.03 -0.41 11.35; Al -4.05 -1.73 10.83; Al 4.05 -1.73 10.83; Al -2.02 1.35 -11.51; Al 2.03 1.35 -11.51; Ni 0.00 5.24 -10.54; Al 0.00 1.01 11.82; Al 0.00 -0.67 -12.10; Al 0.00 -4.73 -11.51; Al -2.02 -2.61 -12.06; Al 2.03 -2.61 -12.06; Al -4.05 1.01 11.82; Al 4.05 1.01 11.82; Al 0.00 3.46 -12.06; Ni -2.02 2.36 12.20; Ni 2.03 2.36 12.20; Ni 0.00 5.66 11.35; Ni 0.00 -3.71 12.20; Al -4.05 -0.67 -12.10; Al 4.05 -0.67 -12.10; Ni 0.00 -0.98 13.14; Al -2.02 -2.45 12.92; Al 2.03 -2.45 12.92; Al 0.00 3.62 12.92; Ni 0.00 1.42 -13.39; Ni 0.00 -3.05 -13.21; Ni -2.02 3.03 -13.21; Ni 2.03 3.03 -13.21; Ni -4.05 -0.98 13.14; Ni 4.05 -0.98 13.14; Al -2.02 0.33 13.69; Al 2.03 0.33 13.69; Ni -4.05 1.42 -13.39; Ni 4.05 1.42 -13.39; Al 0.00 -5.75 13.69"}, "run_times": ["relaxations with the learned potential PET-MAD, which propose the guest's sites, 3 runs (128 to 168 atoms): 47 to 123 s each on 16 vCPUs (AMD EPYC, Intel Xeon).", "r²SCAN relaxation, 10 runs (128 to 168 atoms): 86 to 987 s each on 8 vCPUs (AMD EPYC, Intel Xeon).", "r²SCAN single point, with a search for lower electronic states, in the DFT code (128 atoms): 30 s on one H200.", "r²SCAN single point, with a search for lower electronic states, in the DFT code, 5 runs (128 to 168 atoms): 33 to 83 s each on one H100.", "PBEsol stresses of the perfect crystal, for its lattice, in the DFT code (2 atoms): 5 s on 16 vCPUs (AMD EPYC).", "PBEsol single point, with a search for lower electronic states, in the DFT code, 3 runs (128 to 168 atoms): 19 to 43 s each on one H100.", "PBEsol single point, with a search for lower electronic states, in the DFT code, 2 runs (128 to 168 atoms): 56 to 418 s each on 16 vCPUs (AMD EPYC, AMD EPYC 9755).", "RPBE stresses of the perfect crystal, for its lattice, in the DFT code (2 atoms): 7 s on 16 vCPUs (AMD EPYC).", "RPBE single point, with a search for lower electronic states, in the DFT code, 2 runs (128 to 168 atoms): 23 to 24 s each on one H200.", "RPBE single point, with a search for lower electronic states, in the DFT code, 2 runs (128 to 168 atoms): 88 to 345 s each on 16 vCPUs (AMD EPYC).", "r²SCAN single point, with a search for lower electronic states, in the DFT code, 7 runs (168 atoms): 582 to 1,816 s each on 16 vCPUs (AMD EPYC, Intel Xeon).", "PBEsol single point, with a search for lower electronic states, in the DFT code, 2 runs (168 atoms): 20 to 27 s each on one H200.", "r²SCAN relaxation (168 atoms): 17 s on one H200.", "r²SCAN relaxation, 5 runs (168 atoms): 222 to 418 s each on 16 vCPUs (AMD EPYC, Intel Xeon).", "r²SCAN relaxation (168 atoms): 16 s on one H100.", "RPBE single point, with a search for lower electronic states, in the DFT code, 3 runs (168 atoms): 28 to 44 s each on one H100."]}